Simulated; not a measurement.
{"material": "amorphous Sb₃₂Te₆₈", "nominal_atomic_percent": {"Sb": 32.0, "Te": 68.0}, "how_its_cells_were_made": "A learned potential (a NEP) cooled 6 melts of about 100 atoms (starting temperature 1200 K) at 2.1 to 6.3 K/ps, under 0.3 GPa, and another, PET-MAD, annealed them. VASP, in r²SCAN+rVV10 without spin, then relaxed each glass's atoms and volume at 0 K. The melts were cooled under a load, which was chosen to bring six trial glasses near their measured densities. So fast a quench leaves more disorder than a real glass has, and the composition may really crystallise or unmix.", "remarks": ["Some of these results are doubtful; see the notes after them."], "cell": "Number 1 of 5. One cell's values scatter about the glass's.", "atoms_in_the_cell": {"Sb": 32, "Te": 68}, "structure": {"method": "A learned potential's quench, last relaxed in r²SCAN+rVV10 by our DFT code.", "cubic_cell_side_angstrom": 15.201, "positions_angstrom": {"Sb": [[9.11, 14.95, 8.76], [2.03, 15.02, 2.87], [13.14, 8.26, 5.04], [4.52, 11.24, 3.04], [5.79, 0.39, 11.88], [0.82, 12.26, 9.35], [11.09, 10.84, 4.0], [13.38, 13.04, 6.72], [8.58, 6.68, 7.17], [12.1, 4.2, 12.71], [10.36, 7.85, 0.87], [12.52, 4.58, 2.05], [7.71, 8.13, 12.89], [9.51, 12.68, 0.52], [6.09, 3.77, 9.22], [5.21, 14.18, 7.76], [2.71, 12.51, 13.08], [0.72, 11.39, 1.51], [6.54, 13.35, 13.61], [11.66, 15.09, 3.34], [14.51, 1.71, 6.49], [14.2, 9.25, 11.04], [1.71, 8.68, 7.64], [6.19, 6.98, 2.9], [7.48, 10.74, 7.37], [6.18, 0.21, 3.83], [3.1, 7.78, 13.07], [7.81, 4.28, 12.69], [12.2, 5.47, 8.44], [0.31, 0.5, 12.26], [10.14, 0.33, 13.37], [2.91, 3.42, 4.76]], "Te": [[7.43, 9.51, 1.95], [0.51, 14.07, 0.55], [5.82, 2.58, 2.22], [7.67, 6.11, 14.85], [5.69, 4.27, 4.96], [15.07, 1.83, 3.67], [13.96, 12.74, 11.87], [2.42, 14.24, 10.64], [12.16, 13.55, 9.96], [15.17, 5.35, 2.77], [8.3, 9.11, 5.1], [5.48, 5.8, 7.36], [0.7, 7.56, 14.51], [3.62, 2.28, 9.1], [3.55, 6.81, 1.91], [14.44, 10.03, 7.22], [2.02, 3.84, 7.48], [1.71, 9.91, 10.82], [5.09, 8.47, 5.07], [5.18, 9.54, 8.62], [2.27, 6.04, 10.96], [6.07, 12.63, 5.48], [4.85, 13.83, 1.79], [10.35, 12.08, 6.95], [12.28, 4.17, 5.89], [3.22, 10.63, 0.38], [14.42, 9.78, 13.87], [11.01, 6.54, 3.5], [14.78, 8.08, 2.64], [10.37, 6.37, 11.36], [11.03, 11.05, 9.43], [10.13, 3.13, 14.41], [10.52, 8.76, 13.01], [2.25, 2.7, 12.48], [0.83, 3.73, 14.6], [9.56, 3.09, 5.85], [3.1, 2.31, 1.59], [8.51, 1.39, 11.07], [7.19, 1.02, 7.07], [9.49, 13.31, 3.81], [14.57, 6.24, 6.49], [0.74, 14.37, 6.74], [13.75, 2.15, 14.44], [6.48, 10.03, 14.58], [7.89, 8.44, 9.29], [13.47, 12.45, 3.91], [3.75, 0.7, 5.36], [9.18, 12.56, 12.79], [11.2, 7.98, 7.57], [8.15, 0.11, 0.2], [1.93, 11.79, 4.07], [7.13, 13.11, 9.63], [9.42, 4.49, 8.91], [11.79, 2.11, 10.55], [3.0, 11.29, 7.48], [9.59, 2.06, 3.25], [5.01, 11.5, 11.8], [5.59, 5.75, 11.17], [3.65, 15.04, 14.01], [11.99, 0.33, 6.4], [12.54, 6.32, 15.02], [14.51, 2.02, 10.06], [14.69, 6.45, 10.95], [3.82, 5.51, 14.69], [2.43, 7.48, 5.15], [11.76, 10.33, 1.23], [5.92, 2.48, 13.81], [11.95, 14.07, 0.42]]}}, "density": {"method": "The volume that VASP's r²SCAN+rVV10 gave after the learned potential's quench.", "known_error": "It was about 4% under the measured density in 32 chalcogenide glasses and films.", "g_per_cm3": 5.94}, "thermal_conductivity": {"method": "Calculated by the harmonic theory of Allen and Feldman, in r²SCAN+rVV10 without spin, by our plane-wave PAW DFT code. That relaxed the cell's atoms again at its volume, to 0.003 eV/Å, and found its force constants by perturbation theory, at 300 eV and Γ. They were interpolated to 4×4×4 wavevectors. The long-ranged forces of the Born charges are left out in this cell, where the filled and empty levels at that k-point, which may be a defect's, lie within 0.5 eV, and the levels there are smeared by 0.05 eV. A mode's diffusivity sums its couplings to the others by the heat flux, and we gave that sum's delta function a Gaussian's standard deviation of 0.26 meV, which is four spacings of the lower half of the modes. The modes have Bose–Einstein statistics, and the structure is frozen at every temperature. Anharmonicity, the long free paths of sound waves, any electrons' heat and a film's interfaces are left out.", "known_error": "It usually reads low, and it failed its check on changes. For about 35 chalcogenide glasses and films at room temperature, it gave a median of about 0.75 of the measured value, and 0.6 to 1.15 for eight in ten. Most bulk selenides read about 0.7, as did Ge₂Sb₂Te₅, the best-measured film, while one laboratory's films and two Te-rich glasses mostly read high. It followed the changes among bulk Ge–Ga–Se glasses, but among like tellurides it did worse than assuming none. Other temperatures are unchecked, and many such glasses soften or crystallise below 600 K.", "cautions": ["Some of these results are doubtful; see the notes after them."], "at_300_k_w_per_m_k": 0.161, "along_x_y_and_z_at_300_k_w_per_m_k": [0.162, 0.153, 0.168], "by_temperature_w_per_m_k": {"100 K": 0.151, "150 K": 0.157, "200 K": 0.159, "250 K": 0.16, "300 K": 0.161, "400 K": 0.161, "500 K": 0.162, "600 K": 0.162}, "notes_on_the_results": {"cautions": ["In this cell, some interpolated modes away from Γ are imaginary, and are left out."]}}, "notes_on_the_results": {"remarks": ["5 of the 6 melts showed Bragg peaks at first, and ended amorphous only when cooled again, faster.", "1 of the 6 melts ended with crystallites or stacked layers, and is left out."]}, "run_times": ["r²SCAN+rVV10 relaxation, perturbation theory and Allen–Feldman sums in our DFT code (100 atoms): 3,103 s on 16 vCPUs (AMD EPYC)."]}